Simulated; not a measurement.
{"formula": "V2RhPt3", "space_group": "Pmm2", "property": "orbital make-up of the electronic states", "method": {"name": "r²SCAN, with Löwdin's projections of the states", "program": "our DFT code", "known_error": "In our tests on 61 crystals, our DFT code and VASP agreed within 0.05 eV on a centre and 1 point on a share nine times in ten, but another choice of orbitals often changes a share by 10 to 60% of itself, and typically moves a centre by 0.1 eV, or by 0.3 for an early metal's d and 0.7 for a metal's p."}, "notes": ["Our DFT code projects the states on free atoms' orbitals, made orthogonal by Löwdin's method, and our own script averages over energy, so counts and shares are approximate.", "A shell's centre is the mean energy of the middle 80% of its filled states, over all its element's atoms, and its marks are the means around their 10% and 90% points. Its count includes its share of the bonds, so a formally empty shell has one too.", "Energies are from the Fermi level, and states are counted down to −12 eV, or −17 for V 3d. A shell may have gaps between its marks, so its centre is a mean and needn't be a level. Weight in a distant band can pull a mark far out, and the centre too.", "Densities of states are of both spins, and are converged to about 5%, except beside narrow peaks and in dips. Those at the Fermi level are averaged over about 0.1 eV, so beside a steep edge they take in its tail.", "The rest of the states lies in shells that aren't named, such as most elements' outer s, or in no orbital, as between the atoms. Most metals' empty p shells aren't projected on, so their neighbours' counts and shares take in part of that weight.", "These states are calculated without spin–orbit coupling, which would split Pt 5d."], "caution": "The crystal's structure or ground state is in some doubt; see the notes after the results.", "structure": {"cell": {"a": 2.717, "b": 3.75, "c": 8.398}, "sites": [["V", "1a", 0, 0, 0], ["V", "1d", 0.5, 0.5, 0.4886], ["Rh", "1a", 0, 0, 0.3376], ["Pt", "1a", 0, 0, 0.6542], ["Pt", "1d", 0.5, 0.5, 0.1636], ["Pt", "1d", 0.5, 0.5, 0.8382]], "relaxed_in": "r²SCAN", "starting_structure": "a calculated one from the Open Quantum Materials Database"}, "values": {"filled_shells": {"V 3d": {"electrons_per_atom": 3.8, "centre_eV": -2.01, "lower_mark_eV": -5.3, "upper_mark_eV": -0.3}, "Rh 4d": {"electrons_per_atom": 8.3, "centre_eV": -2.78, "lower_mark_eV": -5.4, "upper_mark_eV": -0.7}, "Pt 5d": {"electrons_per_atom": 8.9, "centre_eV": -3.85, "lower_mark_eV": -6.0, "upper_mark_eV": -1.2}}, "states_at_the_fermi_level_per_eV_per_atom": 0.68, "mean_states_per_eV_per_atom_in_ranges_from_the_fermi_level": {"−1.5 to 0 eV": 1.16, "−0.3 to 0 eV": 0.86, "0 to 0.3 eV": 0.62, "0 to 1.5 eV": 0.88}, "shares_at_the_fermi_level_percent": {"V 3d": 52, "Pt 5d": 23, "Rh 4d": 13, "the rest": 12}, "states_at_the_fermi_level_per_eV_per_atom_of_its_element": {"V 3d": 1.06, "Rh 4d": 0.54, "Pt 5d": 0.31}}, "ground_state": {"method": "r²SCAN", "program": "our DFT code", "energy_above_hull_meV_per_atom": 34, "magnetic_order": "antiferromagnetic"}, "notes_on_the_results": {"notes": ["Within 1.5 eV of the Fermi level the density of states, per eV and atom and averaged over about 0.1 eV, is highest (1.49) at +1.25 eV. Within 1.5 eV of the Fermi level it is lowest (0.57) at +0.50 eV.", "The remaining notes are on the crystal's structure and ground state.", "Only some starts reach its moments, and DFT often gives such a metal moments that the real one lacks, so this one's may not be real."]}, "run_times": {"this_property": ["Our DFT code, r²SCAN single point with density of states (12 atoms, 8×8×8 k-mesh, 16×16×16 k-mesh for the density of states, spin-polarised): 3.4 min on 16 vCPUs (Intel Xeon)."]}}